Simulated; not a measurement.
{"formula": "Sc3AlO", "space_group": "Cmcm", "property": "relaxed structure and formation energy", "method": {"name": "r²SCAN", "program": "dft", "known_error": "On compounds other than oxides and halides in our tests, it missed measured formation enthalpies by 0.06 eV per atom and volumes by 1.6% on average. Its competing phases and elements may have used one too. Put on one zero, their energies agreed within 0.13 meV per atom in nine of ten, but about one magnetic run in fifty ended in another state."}, "notes": ["A learned potential took the relaxation's first steps, and DFT finished it. No distortion of lower symmetry was looked for, except any that an order of spins or orbitals brings, so the crystal may be unstable against one.", "The hull is built from a list of measured and predicted phases of these elements, in the same method. Most of those were relaxed by a learned potential and then loosely by DFT, which in a few left the potential's cell as it was.", "In our tests the cohesive energies of 22 transition metals missed by 0.4 eV per atom on average, and a compound carries its elements' errors in proportion.", "The states at the Fermi level are averaged over about 0.1 eV.", "A label such as Sc1 counts that element's sites, in the structure's order.", "The formation energy is relative to hcp Sc (ferromagnetic in r²SCAN, unlike the real metal; the moments lower it by about 40 meV per atom), fcc Al and O₂ molecules."], "caution": "Some of these results are doubtful; see the notes after them.", "values": {"formation_energy_eV_per_atom": -1.526, "energy_above_hull_meV_per_atom": 39, "cohesive_energy_eV_per_atom": 5.23, "band_gap_eV": 0.0, "states_at_fermi_level_per_eV_per_atom": 0.63, "unenhanced_sommerfeld_coefficient_mJ_per_K2_per_mol_of_atoms": 1.49, "density_g_per_cm3": 3.45, "volume_Å3_per_atom": 17.11, "magnetic_order": "none", "dimensions_of_bonding": 3, "is_polar": false, "nearest_neighbours_Å": {"Sc–O": 2.23, "Sc–Al": 2.92}, "neighbours": {"Sc1": "2 O at 2.27 Å (158° apart), 3 Al (2 at 2.92 and 1 at 3.38 Å) and 10 Sc (4 at 3.14, 4 at 3.23 and 2 at 3.32 Å)", "Sc2": "2 O at 2.23 Å (96° apart), 3 Al (2 at 2.92 and 1 at 2.93 Å) and 9 Sc at 2.99 to 3.39 Å", "Al": "9 Sc (6 at 2.92, 2 at 2.93 and 1 at 3.38 Å) and 2 Al at 3.32 Å", "O": "6 Sc (4 at 2.23 and 2 at 2.27 Å) [OSc₆ octahedron, angles 84 to 96°]"}, "lowest_mixture_of_other_formulas": [{"formula": "Sc9Al3O2", "space_group": "P-3m1", "share_of_atoms": 0.8, "formation_energy_eV_per_atom": -1.184, "structure_is_from": "Alexandria"}, {"formula": "Sc2O3", "space_group": "Ia-3", "share_of_atoms": 0.143, "formation_energy_eV_per_atom": -3.857, "structure_is_from": "the Materials Project"}, {"formula": "ScAl", "space_group": "Pbam", "share_of_atoms": 0.057, "formation_energy_eV_per_atom": -0.479, "structure_is_from": "OQMD"}], "energy_above_that_mixture_meV_per_atom": 0}, "structure": {"cell": {"a": 3.318, "b": 11.557, "c": 8.924}, "sites": [["Sc", "4c", 0, 0.0379, 0.25], ["Sc", "8f", 0, 0.3741, 0.0391], ["Al", "4c", 0, 0.7455, 0.25], ["O", "4a", 0, 0, 0]], "relaxed_in": "r²SCAN", "before_relaxation": {"source": "a calculated one from the Alexandria database", "space_group": "Cmcm", "cell": {"a": 3.336, "b": 11.552, "c": 8.973}, "sites": [["Sc", "4c", 0, 0.0377, 0.25], ["Sc", "8f", 0, 0.3732, 0.0388], ["Al", "4c", 0, 0.7456, 0.25], ["O", "4a", 0, 0, 0]]}}, "notes_on_the_results": {"notes": ["The crystal lies 39 meV per atom above another structure of this formula, one from OQMD in space group Pm-3m. That structure has a formation energy of −1.565 eV per atom and 16.7 Å³ per atom, and is listed with 5 atoms in its primitive cell. On its own mesh of k-points, that structure's gap is zero in r²SCAN.", "No lower state came from starting with parallel or opposed spins."]}, "run_times": {"relaxation_and_ground_state": ["The learned potential PET-MAD, first guess at the structure, which DFT may not use (10 atoms): 13 s on 4 vCPUs (AMD EPYC).", "r²SCAN single point, 9 runs (10 atoms): from 9 s (180 k-points, light settings) to 29 s (180 k-points, spin-polarised, light settings) on 4 vCPUs (AMD EPYC), summing to 3.0 min.", "r²SCAN single point, 3 runs (spin-polarised, light settings): from 8 s (10 atoms, 180 k-points) to 17 s (20 atoms, 96 k-points) on 16 vCPUs (AMD EPYC), summing to 40 s.", "r²SCAN relaxation (10 atoms, 288 k-points, 5 steps): 10 s on 16 vCPUs (AMD EPYC).", "r²SCAN single point with band energies (10 atoms, 288 k-points, bands at 242 k-points): 15 s on 16 vCPUs (AMD EPYC).", "Together these used 30 vCPU-minutes."]}}